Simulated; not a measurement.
{"material": "amorphous SiO₂/largely crystalline HfO₂ with an oxide layer of 50% La and 50% Li", "family": "dipole layers between amorphous silica and largely crystalline hafnia", "design": {"dopant": "La", "codopant": "Li", "share": 50}, "added_cations_1e14_per_cm2": {"La": 3.63, "Li": 3.63}, "method": "Learned potentials made this structure. NEP89 quenched the two films, and PET-MAD relaxed them, and then, with every mass set to 25 u, melted the middle of the stack at 5000 K, held it at 3200 K for 4.5 ps, cooled it to 1400 K in 9 ps and then to 100 K, and relaxed it. r²SCAN at 500 eV (PAW, Γ point, dipole correction) then relaxed it for up to 12 steps, towards 0.12 eV/Å. Atoms tagged 0 stayed where the potentials put them, and those tagged 2 moved as one body. The undoped stacks' and crystalline oxides' values were calculated beforehand in the DFT code, with the same PAW files. A threshold shift is the vacuum step of a blank, which is the same stack with a layer of HfO₂, less this stack's.", "check_against_measurements": "This method missed its check: for six elements, differences between mean shifts were 0.32 V off, where 0.25 was allowed and predicting no change gives 0.44. That supports a large change's direction, and not its size. The other quantities are unchecked. No measured shift was compared for Li.", "limits": "There is no silicon channel, gate metal or fixed charge, and the layer was put at the interface by hand. The potentials have no explicit long-range electrostatics. PET-MAD's energies favour large dipoles more than r²SCAN's do, so it probably exaggerates differences between layers. The slab's free faces can set its gap. The melt's height is fixed by an assumed volume for each oxide, which the added thickness mostly repeats.", "note": "This is one small glass. Its step scatters from glass to glass by 0.6 to 1.2 V, depending on the layer, so only the mean of many is a prediction. A state's shares are as the DFT code divides it among the atoms, and another division would give other shares.", "zero_of_the_shifts": "The blank only adds HfO₂ to HfO₂, which should shift nothing, yet its vacuum step lies 0.26 ± 0.05 V from that of the stack with no layer, for an unknown cause. So the zero of these shifts is unsure by about that much, and those from the blank were mostly more negative than the measured ones.", "threshold_shift_of_all_cells_V": {"mean": -0.989, "standard_error": 0.079, "cells": 128, "mean_from_the_stack_with_no_layer": -0.724}, "r2SCAN": {"vacuum_step_hafnia_less_silica_eV": -0.803, "slab_gap_eV": 4.347, "highest_filled_state_shares": {"Si": 0.0, "O": 0.94, "Hf": 0.05, "La": 0.0, "Li": 0.01}, "lowest_empty_state_shares": {"Si": 0.0, "O": 0.45, "Hf": 0.46, "La": 0.09, "Li": 0.0}, "threshold_shift_V": 0.182, "largest_force_left_eV_per_angstrom": 0.08, "dopants": {"La": {"effective_coordination_number": 5.22, "oxygen_bond_angstrom": 2.418, "share_of_its_oxygens_on_Si": 0.38, "share_of_its_oxygens_on_Hf": 0.62}, "Li": {"effective_coordination_number": 3.31, "oxygen_bond_angstrom": 1.972, "share_of_its_oxygens_on_Si": 0.86, "share_of_its_oxygens_on_Hf": 0.29}}, "Si_O_Si_bridges": 42, "oxygens_on_one_Si": 12, "O_O_bonds": 0}, "structure_from_the_learned_potentials": {"cell_angstrom": [10.5, 10.5, 29.0], "elements": "Si O O Si Si O O O O Si O O O Si O Si O Si O O O O Si O Si Si Si Si O O Si O O O Si Si Si Si O O O O Si O O O Si O O O O O O O O Si O O O O O O O O O Si O Si O Si O Si O O O Hf O O Hf O Hf Hf Hf O O Hf Hf O Hf O O O Hf O Hf O O O O O Hf Hf O O Hf O Hf O O O O O O Hf Hf O O Hf O O O O O Hf O Hf O O O Hf O Hf O O O Hf Hf O O Hf O O O O O O O La O Li O Li O La Li O O La La Li", "tags": "0111101011101010110111000111001100110100100001010011111111011110001000012122112121212112222112111121222122111121111221221211222222122112121121211111111111111111", "positions_angstrom": [[6.169, 8.598, 8.671], [0.979, 0.065, 11.371], [9.622, 3.171, 9.799], [9.87, 10.086, 11.177], [9.068, 7.531, 14.551], [3.147, 6.063, 6.912], [3.049, 5.046, 10.988], [7.966, 6.501, 6.168], [5.291, 8.182, 9.943], [7.139, 6.714, 12.238], [7.805, 3.158, 14.223], [3.481, 0.656, 8.332], [10.393, 6.831, 13.903], [1.668, 5.991, 7.602], [5.584, 7.217, 12.236], [1.436, 3.488, 6.303], [1.858, 8.519, 13.95], [1.287, 1.421, 12.325], [7.749, 8.847, 8.862], [4.327, 6.054, 15.437], [5.199, 1.131, 10.352], [1.614, 7.157, 11.721], [9.06, 3.06, 6.648], [9.16, 4.525, 7.293], [2.323, 1.757, 8.519], [10.09, 3.761, 11.213], [3.276, 3.417, 10.889], [1.764, 5.991, 10.596], [2.502, 4.258, 5.29], [5.231, 5.897, 5.512], [8.686, 7.766, 9.659], [6.741, 5.162, 12.682], [0.892, 1.212, 9.041], [1.892, 6.64, 9.082], [5.313, 8.706, 11.498], [7.637, 3.775, 12.778], [6.396, 6.218, 6.656], [1.435, 7.088, 13.415], [6.425, 4.864, 7.593], [9.197, 1.808, 7.682], [7.959, 7.552, 13.347], [5.918, 7.503, 7.511], [6.14, 3.351, 7.016], [2.119, 2.193, 6.967], [5.834, 2.175, 8.086], [2.965, 2.987, 9.37], [3.899, 4.96, 5.939], [6.57, 9.6, 11.877], [10.445, 3.09, 5.708], [4.702, 3.563, 6.267], [2.318, 5.768, 13.787], [2.564, 2.282, 11.781], [0.557, 4.964, 10.778], [0.118, 2.526, 12.112], [3.86, 9.212, 11.921], [5.57, 1.97, 11.694], [4.792, 3.418, 11.434], [9.175, 0.62, 10.128], [7.493, 2.953, 6.133], [1.889, 5.18, 16.316], [7.865, 6.886, 10.785], [9.855, 8.612, 10.429], [8.962, 4.42, 12.113], [9.209, 6.753, 8.5], [0.376, 6.528, 6.681], [5.028, 0.92, 8.75], [9.333, 10.129, 12.664], [9.854, 1.72, 9.164], [5.696, 10.062, 8.25], [9.309, 6.097, 7.051], [1.32, 4.409, 7.662], [3.028, 5.164, 15.16], [7.422, 10.098, 21.893], [7.304, 4.726, 17.372], [2.168, 2.363, 23.658], [5.672, 3.734, 22.183], [9.532, 0.736, 18.81], [4.556, 0.971, 18.572], [3.924, 6.318, 23.286], [2.095, 3.624, 20.092], [2.172, 3.733, 22.185], [3.752, 2.454, 19.624], [9.171, 8.984, 22.186], [5.985, 2.119, 15.937], [5.675, 5.172, 23.709], [7.374, 4.123, 19.319], [0.376, 7.961, 19.311], [7.421, 7.572, 21.701], [0.424, 6.319, 23.286], [0.419, 7.571, 21.701], [9.172, 7.614, 23.659], [5.802, 8.965, 20.134], [2.684, 10.212, 18.083], [5.674, 10.423, 23.708], [9.257, 9.924, 17.224], [0.392, 6.074, 18.558], [3.139, 6.081, 19.182], [9.188, 3.488, 20.057], [2.169, 7.613, 23.661], [2.094, 1.103, 19.461], [2.171, 8.983, 22.187], [7.424, 6.319, 23.285], [3.917, 7.571, 21.702], [0.809, 3.098, 17.909], [0.422, 1.07, 23.283], [0.422, 10.097, 21.895], [7.892, 2.862, 16.26], [7.404, 9.487, 17.996], [0.792, 9.39, 17.804], [5.861, 6.93, 18.592], [0.418, 2.321, 21.699], [3.01, 0.687, 16.34], [8.699, 0.999, 16.064], [9.083, 5.774, 17.319], [7.508, 7.837, 19.397], [9.172, 10.422, 23.709], [3.916, 2.321, 21.7], [4.15, 2.35, 16.366], [0.424, 4.848, 21.896], [2.173, 10.422, 23.71], [3.906, 8.673, 17.748], [5.669, 2.364, 23.654], [2.249, 8.748, 19.915], [4.153, 7.673, 19.479], [2.175, 5.171, 23.71], [3.922, 1.07, 23.284], [9.169, 2.364, 23.655], [3.922, 4.848, 21.895], [5.67, 7.614, 23.657], [9.172, 3.735, 22.183], [7.469, 2.427, 18.264], [7.423, 1.071, 23.282], [3.921, 10.097, 21.896], [9.522, 4.133, 16.291], [3.686, 3.537, 17.902], [5.672, 8.985, 22.184], [1.957, 4.79, 18.305], [7.418, 2.323, 21.698], [5.593, 3.476, 20.068], [0.241, 2.152, 19.5], [9.173, 5.173, 23.709], [9.224, 8.805, 20.14], [7.423, 4.85, 21.893], [5.678, 9.331, 14.922], [9.226, 7.844, 17.862], [5.189, 1.234, 13.055], [9.326, 9.004, 15.199], [3.613, 10.122, 14.081], [1.528, 0.887, 13.786], [0.289, 9.87, 14.054], [8.291, 6.657, 15.675], [4.758, 5.405, 12.266], [8.286, 5.97, 19.322], [6.891, 0.682, 19.495], [2.191, 9.016, 11.237], [7.107, 2.539, 11.825], [3.398, 3.576, 14.983], [5.78, 7.51, 16.248], [7.322, 0.105, 13.847], [0.698, 3.501, 16.056]]}, "structure_after_r2SCAN": {"cell_angstrom": [10.5, 10.5, 29.0], "elements": "Si O O Si Si O O O O Si O O O Si O Si O Si O O O O Si O Si Si Si Si O O Si O O O Si Si Si Si O O O O Si O O O Si O O O O O O O O Si O O O O O O O O O Si O Si O Si O Si O O O Hf O O Hf O Hf Hf Hf O O Hf Hf O Hf O O O Hf O Hf O O O O O Hf Hf O O Hf O Hf O O O O O O Hf Hf O O Hf O O O O O Hf O Hf O O O Hf O Hf O O O Hf Hf O O Hf O O O O O O O La O Li O Li O La Li O O La La Li", "tags": "0111101011101010110111000111001100110100100001010011111111011110001000012122112121212112222112111121222122111121111221221211222222122112121121211111111111111111", "positions_angstrom": [[6.169, 8.598, 8.671], [0.994, 0.066, 11.362], [9.664, 3.178, 9.786], [9.886, 10.082, 11.163], [9.174, 7.407, 14.485], [3.147, 6.063, 6.912], [3.115, 5.066, 10.933], [7.966, 6.501, 6.168], [5.311, 8.158, 9.94], [7.154, 6.66, 12.23], [7.936, 3.124, 14.187], [3.481, 0.656, 8.332], [10.459, 6.698, 13.777], [1.668, 5.991, 7.602], [5.61, 7.189, 12.222], [1.436, 3.488, 6.303], [1.848, 8.47, 13.95], [1.305, 1.421, 12.319], [7.749, 8.847, 8.862], [4.502, 6.132, 15.27], [5.184, 1.116, 10.357], [1.649, 7.166, 11.676], [9.06, 3.06, 6.648], [9.16, 4.525, 7.293], [2.323, 1.757, 8.519], [10.12, 3.739, 11.218], [3.294, 3.432, 10.858], [1.8, 5.976, 10.585], [2.502, 4.258, 5.29], [5.231, 5.897, 5.512], [8.686, 7.767, 9.659], [6.743, 5.11, 12.681], [0.892, 1.212, 9.041], [1.892, 6.64, 9.082], [5.335, 8.679, 11.494], [7.661, 3.735, 12.76], [6.396, 6.218, 6.656], [1.495, 7.047, 13.353], [6.425, 4.864, 7.593], [9.197, 1.808, 7.682], [7.979, 7.456, 13.367], [5.918, 7.503, 7.511], [6.14, 3.351, 7.016], [2.119, 2.193, 6.967], [5.834, 2.175, 8.086], [2.983, 3.0, 9.338], [3.899, 4.96, 5.939], [6.561, 9.606, 11.884], [10.445, 3.09, 5.708], [4.702, 3.563, 6.267], [2.448, 5.77, 13.696], [2.528, 2.325, 11.732], [0.628, 4.922, 10.827], [0.093, 2.492, 12.135], [3.864, 9.166, 11.881], [5.539, 1.944, 11.715], [4.797, 3.398, 11.431], [9.178, 0.617, 10.122], [7.493, 2.953, 6.133], [2.187, 5.011, 16.212], [7.879, 6.872, 10.782], [9.867, 8.612, 10.41], [8.946, 4.404, 12.043], [9.209, 6.753, 8.5], [0.376, 6.528, 6.681], [5.028, 0.92, 8.75], [9.351, 10.117, 12.649], [9.854, 1.72, 9.164], [5.696, 10.062, 8.25], [9.309, 6.097, 7.051], [1.32, 4.409, 7.662], [3.259, 5.168, 15.01], [7.778, 9.885, 21.787], [7.653, 4.542, 17.305], [2.524, 2.15, 23.553], [6.028, 3.521, 22.078], [9.866, 0.573, 18.703], [4.883, 0.64, 18.712], [4.28, 6.105, 23.18], [2.458, 3.451, 19.975], [2.528, 3.52, 22.08], [4.11, 2.268, 19.503], [9.527, 8.771, 22.08], [6.28, 1.981, 15.878], [6.031, 4.959, 23.604], [7.725, 3.94, 19.242], [0.727, 7.804, 19.177], [7.777, 7.359, 21.596], [0.78, 6.106, 23.18], [0.775, 7.358, 21.596], [9.528, 7.401, 23.553], [6.16, 8.738, 20.039], [3.052, 10.072, 18.008], [6.03, 10.21, 23.603], [9.588, 9.772, 17.119], [0.757, 5.909, 18.461], [3.562, 5.856, 19.032], [9.542, 3.309, 19.962], [2.525, 7.4, 23.555], [2.409, 0.953, 19.344], [2.527, 8.77, 22.082], [7.78, 6.106, 23.18], [4.273, 7.358, 21.597], [1.112, 2.946, 17.799], [0.778, 0.857, 23.178], [0.778, 9.884, 21.79], [8.213, 2.736, 16.198], [7.75, 9.29, 17.887], [1.146, 9.25, 17.686], [6.218, 6.756, 18.47], [0.774, 2.108, 21.594], [3.351, 0.633, 16.286], [8.995, 0.865, 15.966], [9.41, 5.62, 17.224], [7.855, 7.645, 19.304], [9.528, 10.209, 23.604], [4.272, 2.108, 21.594], [4.425, 2.324, 16.047], [0.78, 4.635, 21.791], [2.529, 10.208, 23.604], [4.237, 8.494, 17.642], [6.025, 2.151, 23.549], [2.611, 8.565, 19.8], [4.501, 7.485, 19.367], [2.531, 4.958, 23.605], [4.278, 0.857, 23.178], [9.525, 2.151, 23.549], [4.278, 4.634, 21.79], [6.026, 7.401, 23.552], [9.528, 3.522, 22.078], [7.816, 2.253, 18.188], [7.779, 0.858, 23.176], [4.277, 9.884, 21.79], [9.834, 3.997, 16.154], [4.013, 3.281, 17.719], [6.028, 8.772, 22.079], [2.296, 4.613, 18.2], [7.774, 2.11, 21.593], [5.928, 3.288, 19.959], [0.583, 1.978, 19.392], [9.529, 4.96, 23.604], [9.576, 8.618, 20.03], [7.779, 4.637, 21.788], [5.77, 9.329, 14.874], [9.613, 7.678, 17.742], [5.128, 1.237, 13.093], [9.465, 8.87, 15.119], [3.648, 9.977, 14.068], [1.594, 0.889, 13.775], [0.294, 9.87, 13.996], [8.496, 6.504, 15.642], [4.756, 5.376, 12.317], [8.641, 5.795, 19.222], [7.22, 0.484, 19.41], [2.211, 9.017, 11.14], [7.088, 2.483, 11.852], [3.762, 3.638, 14.702], [6.04, 7.486, 16.159], [7.362, 0.15, 13.856], [0.982, 3.326, 15.947]]}, "run_times": ["melt and quench of 2 cells with the learned potential PET-MAD, 64 runs (160 atoms): 3,018 to 5,734 s each on 4 vCPUs (AMD EPYC, Intel Xeon).", "r²SCAN relaxation, 128 runs (160 atoms): 147 to 932 s each on 16 vCPUs (AMD EPYC, Intel Xeon).", "HSE06 single point, 4 runs (160 atoms): 391 to 880 s each on 16 vCPUs (AMD EPYC, Intel Xeon)."]}